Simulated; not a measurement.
{"formula": "SrLaGaS4", "space_group": "P2_1/m", "property": "electric field gradients and quadrupole couplings", "method": {"name": "r²SCAN+rVV10", "program": "dft", "known_error": "In our tests on 74 crystals, 83 quadrupole couplings of various elements lay typically 10% from the measured ones, and within 25% four times in five, though small ones can be far off."}, "notes": ["The gradients are for atoms at rest. Vzz is the tensor's principal value of largest size. A coupling is the size of eQVzz/h, for the isotope's tabulated quadrupole moment Q (Stone, IAEA, INDC(NDS)-0833, 2021). A site's number counts its element's sites in the structure's order.", "The remaining notes are on the crystal's structure and ground state.", "The gap in r²SCAN+rVV10 is typically 20 to 30% too narrow, by our tests."], "caution": "Some of these results are doubtful; see the notes after them.", "structure": {"cell": {"a": 6.627, "b": 6.608, "c": 8.152, "beta": 107.62}, "sites": [["Sr", "2e", 0.241, 0.25, 0.4357], ["La", "2e", 0.273, 0.25, 0.9439], ["Ga", "2e", 0.7305, 0.25, 0.8065], ["S", "2e", 0.9218, 0.25, 0.0881], ["S", "2e", 0.9278, 0.25, 0.6268], ["S", "4f", 0.5031, 0.008, 0.2466]], "relaxed_in": "r²SCAN+rVV10", "starting_structure": "a calculated one from the Alexandria database"}, "values": {"sites": {"Sr": {"Vzz_1e21_V_per_m2": -3.35, "asymmetry": 0.34, "isotope": "87Sr", "quadrupole_coupling_size_MHz": 24.7, "highest_NQR_line_MHz": 4.07}, "La": {"Vzz_1e21_V_per_m2": -10.9, "asymmetry": 0.88, "isotope": "139La", "quadrupole_coupling_size_MHz": 54.4, "highest_NQR_line_MHz": 10.7}, "Ga": {"Vzz_1e21_V_per_m2": -1.82, "asymmetry": 0.13, "Vzz_axis": "along a", "isotope": "69Ga", "quadrupole_coupling_size_MHz": 7.51, "highest_NQR_line_MHz": 3.77}, "S1": {"Vzz_1e21_V_per_m2": 7.74, "asymmetry": 0.17, "isotope": "33S", "quadrupole_coupling_size_MHz": 13.0, "highest_NQR_line_MHz": 6.52}, "S2": {"Vzz_1e21_V_per_m2": 8.92, "asymmetry": 0.16, "isotope": "33S", "quadrupole_coupling_size_MHz": 15.0, "highest_NQR_line_MHz": 7.52}, "S3": {"Vzz_1e21_V_per_m2": 6.0, "asymmetry": 0.19, "isotope": "33S", "quadrupole_coupling_size_MHz": 10.1, "highest_NQR_line_MHz": 5.07}}}, "ground_state": {"method": "r²SCAN+rVV10", "program": "dft", "energy_above_hull_meV_per_atom": 44, "magnetic_order": "none"}, "notes_on_the_results": {"notes": ["By Löwdin's projections, Ga's p orbital along the axis of Vzz holds 0.62 electrons, and the two across it 0.61 each on average. These counts move charge from anions to cations, so they compare only between sites with like neighbours, and to about 0.03 electron. In our tests an imbalance of under 0.2 electron followed the gradient poorly.", "Where the asymmetry is near 1, Vzz's sign and axis say little."]}, "run_times": {"this_property": ["r²SCAN+rVV10 single point with electric field gradients (14 atoms, 120 k-points): 13 s on 16 vCPUs (AMD EPYC).", "r²SCAN+rVV10 single point (14 atoms, 120 k-points): 13 s on 16 vCPUs (AMD EPYC).", "Together these used 6.9 vCPU-minutes."]}}